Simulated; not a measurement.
{"formula": "SrSn3Se4", "space_group": "Pm", "property": "lattice thermal conductivity", "of": {"temperature_K": 600}, "method": {"name": "the phonons' Boltzmann equation with three-phonon, four-phonon and isotope scattering, and wave-like tunnelling between branches, on forces from r²SCAN+rVV10", "program": "The DFT code, phono3py 4.13 and FourPhonon 1.3, with our own scripts for the force constants", "known_error": "In our tests near 300 K, some in PBEsol, crystals that were too anharmonic for this method or had imaginary modes came out at 0.3 to 4 times the measured value."}, "notes": ["The crystal is taken as perfectly ordered, and any mixing of its elements on one kind of site, as in a solid solution, would usually lower the conductivity, and greatly if their masses differ widely.", "An element's sites are numbered in the order in which the structure lists them.", "Wavevectors q are in the reciprocal axes of the conventional cell.", "The values leave out spin–orbit coupling."], "caution": "Some of these results are doubtful; see the notes after them.", "values": {"conductivity_W_per_m_K": null}, "structure": {"cell": {"a": 4.446, "b": 4.222, "c": 11.818, "beta": 91.96}, "sites": [["Sr", "1a", 0, 0, 0], ["Sn", "1a", 0.2247, 0, 0.5064], ["Sn", "1b", 0.5238, 0.5, 0.7308], ["Sn", "1b", 0.7349, 0.5, 0.2398], ["Se", "1a", 0.3324, 0, 0.2499], ["Se", "1a", 0.9318, 0, 0.7358], ["Se", "1b", 0.4928, 0.5, 0.9598], ["Se", "1b", 0.8277, 0.5, 0.4642]], "relaxed_in": "r²SCAN+rVV10", "starting_structure": "a calculated one from the Open Quantum Materials Database"}, "ground_state": {"method": "r²SCAN+rVV10", "program": "dft", "energy_above_hull_meV_per_atom": 31, "magnetic_order": "none"}, "notes_on_the_results": {"notes": ["The conductivity isn't settled, since in displacements as large as thermal motion's at 600 K the cubic forces are 32.7% of the harmonic ones, and we trust force constants of the lattice at rest only up to 30%. The fitted force constants give no imaginary phonon.", "Its phonons' widths are on average 19.7% of their frequencies, counting none as over 100%, where we trust this perturbation theory only up to 8%. Without four-phonon scattering, whose calculated rates are unsure once they are so high, the mean width would be 11.1%. The solution itself came to 0.44 W/(m K), as a mean over directions. That and the figures below may be far off, and count as no values. In our tests, crystals that were too anharmonic mostly came out at 0.4 to 0.9 times their measured conductivities, but CuI at 4 times. The force constants were fitted to the forces in 178 randomly displaced supercells, with Born charges found by perturbation theory with r²SCAN.", "By direction, the solution came to 0.45 W/(m K) along a, 0.56 along b and 0.30 along c.", "The heat capacity is 1.48 MJ/(m³ K). In displacements as large as classical thermal motion's, the cubic forces are 33% of the harmonic ones. The strongest bonds set that figure, which says little of a loosely held atom. Over all the modes, most of which carry little heat, the phonons' widths are on average 19.7% of their frequencies, and would be 11.1% without four-phonon scattering. Four-phonon collisions make 33% of the scattering of those that carry the heat.", "Half of the heat is carried by phonons below 44 cm⁻¹, and nine tenths below 140, in a spectrum that reaches 203. Half is carried by free paths of over 1.6 nm, in modes that hold 2.0% of the heat capacity. Half is carried by phonons that are faster than 1.5 km/s, and half by those that live longer than 1.3 ps. These medians follow whichever modes still carry the heat, so more scattering can raise them.", "By frequency, in steps of 20 cm⁻¹ from zero, the shares of the heat are 30, 16, 16, 10, 6, 4, 7 and 6%, with 4% above 160. By branch, counted from the lowest at each wavevector, the first 6 carry 12, 25, 15, 5, 4 and 2%, and the other 18 together 36%.", "These are the 8 modes with the largest shares of the heat on this mesh of 1,275 wavevectors, each with its number of equivalent wavevectors, its frequency, speed and lifetime, and their joint share: branch 3 at q = (0, 1/17, 0), ×2, 17 cm⁻¹, 3.4 km/s, 12 ps, 2.9%; branch 1 at q = (0, 1/17, 0), ×2, 6 cm⁻¹, 2.0 km/s, 33 ps, 2.9%; branch 2 at q = (1/15, 0, 0), ×2, 13 cm⁻¹, 2.5 km/s, 14 ps, 2.2%; branch 2 at q = (0, 1/17, 0), ×2, 12 cm⁻¹, 2.6 km/s, 15 ps, 2.0%; branch 2 at q = (0, 0, 1/5), ×2, 9 cm⁻¹, 1.5 km/s, 32 ps, 2.0%; branch 3 at q = (0, 1/17, 1/5), ×4, 22 cm⁻¹, 2.7 km/s, 5.9 ps, 1.8%; branch 2 at q = (1/15, 1/17, 0), ×4, 12 cm⁻¹, 1.6 km/s, 16 ps, 1.6%; branch 2 at q = (0, 1/17, 1/5), ×4, 15 cm⁻¹, 2.1 km/s, 7.9 ps, 1.4%. The modes nearest Γ also stand for the longer waves that the mesh misses, so their shares, and those of the lowest frequencies, depend on the mesh. The four-phonon rates are sampled at random, so the lifetime and share of a mode that is scattered mostly that way can be far off.", "It would be 36% higher without four-phonon scattering, the same with one isotope of each element, and the same by relaxation times, which treat every collision as resisting the flow. Tunnelling between modes gives 49% of it, or 0.21 W/(m K), which is left out of the shares of the heat above. Our own correction for the longest sound waves, which phono3py's mesh samples poorly, gives 6% of the conductivity. In grains of 100 nm, whose walls scatter every phonon, it is 0.42 W/(m K), or 95% as much. That includes 0.21 W/(m K) of tunnelling, which was calculated again with the walls' scattering added to the modes' widths. Of the heat in those grains, tunnelling aside, half is carried below 48 cm⁻¹ and nine tenths below 142, and the lowest three branches carry 48%. With tunnelling, the conductivity within such a grain is 0.43 W/(m K) along a, 0.53 along b and 0.29 along c. Tunnelling isn't calculated again for the mean values without four-phonon scattering and with one isotope of each element, but is held at 0.21 W/(m K).", "By the fitted force constants, the lowest optical mode at Γ is 31 cm⁻¹, moving the atoms mostly along b, with 46% of its kinetic energy on Sn (18% on Sn1 and 17% on Sn2), 41% on Se (12% on Se3) and 13% on Sr; and the lowest mode of the waves that double the cell, at q = (0, 0, 1/2), is 15 cm⁻¹, moving the atoms mostly along a, with 52% of its kinetic energy on Sn (25% on Sn1 and 17% on Sn2) and 41% on Se (14% on Se4 and 11% on Se2). Under 40 cm⁻¹ the fit can be off by tens of cm⁻¹, and can hide a weak instability. A mode can be low because its atoms are heavy, so these shares needn't show which atom is held most loosely.", "At 600 K its phonons are strongly damped. Heat then also shifts their frequencies, which is left out, and can change the value by a third or more.", "A separate calculation of its harmonic spectrum, by frozen waves, found no imaginary mode at its own wavevectors.", "The remaining notes are on the crystal's structure and ground state.", "At its size, the gap in r²SCAN+rVV10 is typically 20 to 40% too narrow, by our tests, and can be under half the real one."]}, "run_times": {"this_property": ["Drawing of randomly displaced supercells: 1 s on 4 vCPUs (AMD EPYC).", "r²SCAN+rVV10 single point, 182 runs: from 17 s (24 atoms, 12 k-points) to 5.3 min (40 atoms, 18 k-points) on 4 vCPUs, summing to 3.2 h.", "r²SCAN DFPT permittivity and Born charges with their ground state (8 atoms, 196 k-points, 1,050-point k-mesh for the density and further k-points of its own for the field's response): 1.7 min on 16 vCPUs (AMD EPYC).", "phono3py and FourPhonon, phonon Boltzmann transport with three-phonon scattering and randomly sampled four-phonon processes, after a fit of force constants to given forces (8 atoms, 1,275 three-phonon q-points): 4.4 min on 16 vCPUs (AMD EPYC).", "Together these used 15 vCPU-hours."]}}